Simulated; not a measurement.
{"formula": "BaB2S4", "space_group": "Cc", "property": "surface energy and band edges", "of": {"face": "(0 1 0)", "termination": "S, with Ba at 0.97 Å beneath it as cut"}, "method": {"name": "r²SCAN on a slab, with HSE06 for the band edges that are marked so", "program": "dft", "known_error": "In our tests on ten faces, ionisation energies were on average 0.4 eV off in HSE06 and 0.8 in r²SCAN, and up to 1.1 and 1.7 too low (MgO), and seven faces' affinities 0.3 and 0.4 eV off on average, and up to 0.9 and 1.2; the surface energy is untested."}, "notes": ["The cut breaks 10.4 Ba–S (3.36 to 3.38 Å) bonds per nm², for the two new faces together.", "The slab is bare and stoichiometric. A learned potential (PET-OMat) chose its cut and starting positions, from which r²SCAN relaxed it, with its middle held. A reconstruction may have been missed.", "The remaining notes are on the crystal's structure and ground state.", "The gap in r²SCAN is typically 20 to 30% too narrow, by our tests."], "values": {"surface_energy_J_per_m2": 0.21, "ionisation_energy_eV": 5.76, "electron_affinity_eV": 2.73, "ionisation_energy_hse06_eV": 6.18, "electron_affinity_hse06_eV": 2.5, "gap_at_face_eV": 3.03, "tensile_surface_stress_averaged_over_directions_N_per_m": 0.2, "outer_atoms_move_out_from_slab_middle_A": {"S": -0.11}}, "structure": {"cell": {"a": 6.744, "b": 15.818, "c": 6.059, "beta": 110.32}, "sites": [["Ba", "4a", 0, 0.1539, 0], ["B", "4a", 0.0714, 0.481, 0.9009], ["B", "4a", 0.312, 0.1331, 0.5866], ["S", "4a", 0.1202, 0.2154, 0.5373], ["S", "4a", 0.2484, 0.4875, 0.7144], ["S", "4a", 0.3165, 0.0497, 0.7935], ["S", "4a", 0.4771, 0.1351, 0.4037]], "relaxed_in": "r²SCAN", "starting_structure": "a measured one from the Crystallography Open Database", "slab": {"atoms": 42, "thickness_A": 23.7, "surface_cell": {"a": 6.06, "b": 6.74, "gamma": 110.3}}}, "ground_state": {"method": "r²SCAN", "program": "dft", "energy_above_hull_meV_per_atom": 0, "magnetic_order": "none"}, "run_times": {"this_property": ["The learned potential PET-OMat, first guess at the structure, which DFT may not use (14 atoms): 9 s on 4 vCPUs (AMD EPYC).", "The learned potential PET-OMat, screening and relaxations of candidate slabs, 4 runs (at most 128 atoms): from 96 s (1 face) to 4.3 min (14 faces) on 16 vCPUs, summing to 10 min.", "r²SCAN relaxation in a fixed cell, 2 runs (9 k-points, cell with vacuum, 5 steps): 20 s (28 atoms) and 44 s (42 atoms) on 16 vCPUs (AMD EPYC).", "r²SCAN single point, 6 runs: from 18 s (14 atoms, 42 k-points) to 53 s (28 atoms, 12 k-points, cell with vacuum) on 4 vCPUs (AMD EPYC), summing to 2.7 min.", "r²SCAN single point, 10 runs: from 24 s (42 atoms, 12 k-points, cell with vacuum) to 4.2 min (84 atoms, 36 k-points, cell with vacuum) on 16 vCPUs (AMD EPYC), summing to 17 min.", "r²SCAN single point with band energies (42 atoms, 12 k-points, bands at 20 k-points, cell with vacuum): 56 s on 16 vCPUs (AMD EPYC).", "r²SCAN single point with band energies, 2 runs (14 atoms, bands at 1 k-point): 12 s (20 k-points) and 14 s (24 k-points) on 4 vCPUs (AMD EPYC).", "HSE06 single point with band energies (14 atoms, 20 k-points, bands at 3 k-points): 25 s on 16 vCPUs (AMD EPYC).", "HSE06 single point (28 atoms, 4 k-points, cell with vacuum): 2.9 min on 16 vCPUs (AMD EPYC).", "Together these used 9.1 vCPU-hours.", "These runs were for 5 cuts of its faces together."]}}